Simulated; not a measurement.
{"formula": "MnZn2", "space_group": "P6/mmm", "property": "Bader charges", "method": {"name": "r²SCAN, with Bader's analysis of the density", "program": "our DFT code", "known_error": "In our tests on over 100 crystals, our DFT code's and VASP's mean charges of an element differed by 0.01 e in the median, and by about 0.3 e at most, in perchlorates, where our DFT code's match a calculation with all the electrons."}, "notes": ["A Bader charge is not an oxidation state: in a salt it's usually smaller, and in an alloy it also counts how the atoms share the space.", "Our own script averages the atoms' charges, and gives any maximum of the density on a bond between two like atoms of a non-metal or metalloid to those atoms.", "Electrons between the atoms, as in an electride, count as an atom's unless the density has a maximum there.", "The remaining notes are on the crystal's structure and ground state.", "A non-collinear magnetic order, of which none was calculated, may be lower.", "r²SCAN can give a metal moments that are too large, or that the real one lacks, and can choose the wrong order.", "r²SCAN's large moments on Mn made several metals' volumes over 5% too large in our tests."], "caution": "The crystal's structure or ground state is in some doubt; see the notes after the results.", "values": {"mean_charges_e": {"Mn": 0.52, "Zn": -0.26}, "mean_basin_volumes_Å3": {"Mn": 13.2, "Zn": 14.9}}, "structure": {"cell": {"a": 4.235, "c": 2.771}, "sites": [["Mn", "1a", 0, 0, 0], ["Zn", "2d", "1/3", "2/3", 0.5]], "relaxed_in": "r²SCAN", "starting_structure": "a calculated one from the Alexandria database"}, "ground_state": {"method": "r²SCAN", "program": "our DFT code", "energy_above_hull_meV_per_atom": 0, "magnetic_order": "antiferromagnetic"}, "notes_on_the_results": {"notes": ["The remaining notes are on the crystal's structure and ground state.", "In its magnetic order, a distortion strains the crystal by up to 0.3%, which is averaged out in the structure that is given."]}, "run_times": {"this_property": ["Our DFT code, r²SCAN single point with Bader charges (6 atoms, 1,040 k-points, spin-polarised): 69 s on 4 vCPUs (Intel Xeon)."]}}